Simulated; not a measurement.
{"formula": "ScMgZn6", "space_group": "Amm2", "property": "Bader charges", "method": {"name": "r²SCAN, with Bader's analysis of the density", "program": "our DFT code", "known_error": "In our tests on over 100 crystals, our DFT code's and VASP's mean charges of an element differed by 0.01 e in the median, and by about 0.3 e at most, in perchlorates, where our DFT code's match a calculation with all the electrons."}, "notes": ["Sites are numbered by element in the order of the structure's list, and are given only where an element's atoms differ by 0.05 e or more.", "A Bader charge is not an oxidation state: in a salt it's usually smaller, and in an alloy it also counts how the atoms share the space.", "Our own script averages the atoms' charges, and gives any maximum of the density on a bond between two like atoms of a non-metal or metalloid to those atoms.", "Electrons between the atoms, as in an electride, count as an atom's unless the density has a maximum there."], "values": {"mean_charges_e": {"Sc": 1.45, "Mg": 1.56, "Zn": -0.5}, "charges_of_unlike_sites_e": {"Zn1": -0.38, "Zn2": -0.32, "Zn3": -0.57, "Zn4": -0.59}, "mean_basin_volumes_Å3": {"Sc": 11.7, "Mg": 6.2, "Zn": 18.3}}, "structure": {"cell": {"a": 4.254, "b": 6.412, "c": 9.379}, "sites": [["Sc", "2a", 0, 0, 0], ["Mg", "2b", 0.5, 0, 0.2582], ["Zn", "2a", 0, 0, 0.4517], ["Zn", "2b", 0.5, 0, 0.8079], ["Zn", "4d", 0, 0.2017, 0.72], ["Zn", "4e", 0.5, 0.2064, 0.5343]], "relaxed_in": "r²SCAN", "starting_structure": "a calculated one from the Alexandria database"}, "ground_state": {"method": "r²SCAN", "program": "our DFT code", "energy_above_hull_meV_per_atom": 59, "magnetic_order": "none"}, "run_times": {"this_property": ["Our DFT code, r²SCAN single point with Bader charges (8 atoms, 672 k-points): 41 s on 4 vCPUs (AMD EPYC)."]}}